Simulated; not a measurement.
{"material": "amorphous La₀.₇Y₀.₃O₁.₂₉N₀.₁₄ on 4H-SiC", "family": "amorphous insulators on GaN and silicon carbide", "design": {"channel": "4H-SiC", "host": "La", "guest": "Y", "share": 0.3, "nitrogen": 0.1}, "what": "one cell of amorphous La₀.₇Y₀.₃O₁.₂₉N₀.₁₄", "formula": "La28Y12N6O51", "method": "Quenched from the melt with the learned potential PET-MAD, which also gave the vibrations, and relaxed with its cell in r²SCAN (our DFT code). The gap with vibrations is from one snapshot, so its difference from the gap at rest is noisy. A gap is at Γ. It passes over one filled level for every 20 anions, and up to as many empty ones that are spread over fewer than ten atoms. The optical permittivity is from r²SCAN in VASP.", "check_against_measurements": {"summary": "Barriers for holes were compared with 18 photoemission values from three groups, mostly of simple oxides on GaN. A change of insulator within one group's values was 0.63 eV off, against 1.03 eV for predicting no change, but among the metal oxides alone it was hardly better than predicting no change. Barriers for electrons failed the same check (1.6 eV off, no better than no change), and oxynitrides, the interface's own dipole and the other properties are unchecked.", "properties": {"barrier for holes": {"bar": "missed, with an error in a change of 0.63 eV, where 0.5 was allowed and predicting no change gives 1.03", "least_change_taken_as_resolved": "0.65 eV"}}, "failed": {"barrier for electrons": "an error in a change of 1.63 eV, against a bar of 0.50 and 1.60 for predicting no change"}}, "known_limit": "Against 12 measured cases on GaN and SiC, ten of this method's conduction edges were within about 0.8 eV, as often high as low. MgO's was about 3 eV too low, and that of an oxide of Al and Ti 1.5 eV too high. So a change in the barrier for electrons between insulators was no better than predicting none.", "caveats": ["By our own rule, a cell is partly crystallised if its cations' strongest Bragg peak is over half a perfect crystal's. Glassy ones have 0.15 to 0.4 of it, and some lie between.", "The hybrid's gaps of these glasses can miss those of real films by about 2 eV either way. Silica's is 9.9 eV against a measured 8.9 (Afanas'ev and Stesmans, 2000), and MgO's barriers on GaN are 2.3 eV for holes and 0.1 for electrons, against a measured 1.2 and 2.8 (Supardan and colleagues, 2019)."], "quench_ps": 14.4, "partly_crystallised": false, "density_g_cm3": 5.697, "optical_permittivity_zz": 4.413, "gap_ev": {"r2scan": 2.699, "hse06": 3.447, "dielectric_dependent_pbe0": 4.003, "dielectric_dependent_pbe0_with_vibrations": 3.761}, "cations": {"La": {"anions_around": 6.036, "median_bond_angstrom": 2.467}, "Y": {"anions_around": 6.0, "median_bond_angstrom": 2.295}}, "largest_force_left_ev_angstrom": 0.057, "structure_from_learned_potential": {"lattice_angstrom": [[11.939, 0.0, 0.0], [0.0, 11.939, 0.0], [0.0, 0.0, 11.939]], "sites_fractional": [["O", 0.4487, 0.2808, 0.9974], ["La", 0.5298, 0.6183, 0.5876], ["La", 0.9644, 0.0734, 0.2707], ["La", 0.299, 0.7374, 0.1093], ["O", 0.3829, 0.0127, 0.4291], ["O", 0.3329, 0.2367, 0.7262], ["O", 0.6345, 0.379, 0.206], ["La", 0.8478, 0.1174, 0.8222], ["O", 0.3427, 0.4171, 0.2651], ["La", 0.2729, 0.6443, 0.8202], ["O", 0.6875, 0.7665, 0.2263], ["Y", 0.0553, 0.3963, 0.8289], ["La", 0.5486, 0.9105, 0.0379], ["O", 0.6953, 0.5884, 0.7389], ["O", 0.438, 0.0181, 0.6852], ["O", 0.7065, 0.992, 0.678], ["O", 0.4055, 0.5007, 0.4954], ["Y", 0.5226, 0.7728, 0.3191], ["O", 0.3431, 0.2802, 0.4614], ["O", 0.5848, 0.2557, 0.628], ["O", 0.8594, 0.2122, 0.6374], ["La", 0.822, 0.8332, 0.0731], ["O", 0.4249, 0.7611, 0.4797], ["La", 0.9876, 0.3745, 0.5486], ["O", 0.4343, 0.8992, 0.2099], ["La", 0.5437, 0.9058, 0.5726], ["La", 0.0574, 0.7887, 0.3134], ["N", 0.8621, 0.0272, 0.4372], ["O", 0.1798, 0.874, 0.1771], ["Y", 0.3606, 0.9244, 0.8282], ["O", 0.0115, 0.0301, 0.7426], ["O", 0.2044, 0.0609, 0.6163], ["Y", 0.2636, 0.0031, 0.2692], ["N", 0.7948, 0.4225, 0.4981], ["La", 0.0151, 0.08, 0.5513], ["La", 0.6481, 0.5708, 0.1732], ["Y", 0.5277, 0.0677, 0.2896], ["O", 0.1435, 0.5282, 0.7222], ["N", 0.1813, 0.797, 0.7138], ["La", 0.2548, 0.8748, 0.5407], ["O", 0.6233, 0.2087, 0.3686], ["O", 0.9295, 0.7379, 0.7726], ["O", 0.2412, 0.5739, 0.0], ["La", 0.5094, 0.1857, 0.799], ["La", 0.047, 0.6746, 0.6242], ["La", 0.2776, 0.5825, 0.3722], ["La", 0.1958, 0.2926, 0.3282], ["O", 0.6063, 0.5755, 0.3756], ["O", 0.6151, 0.9395, 0.3917], ["La", 0.7174, 0.1316, 0.5307], ["O", 0.9019, 0.8908, 0.2396], ["O", 0.1226, 0.3887, 0.1686], ["O", 0.1077, 0.2954, 0.6783], ["O", 0.2056, 0.2756, 0.9588], ["O", 0.9078, 0.4513, 0.7435], ["La", 0.2936, 0.4101, 0.6316], ["La", 0.8442, 0.5763, 0.8945], ["Y", 0.0405, 0.2607, 0.0631], ["N", 0.4185, 0.5431, 0.7412], ["O", 0.0003, 0.2213, 0.8848], ["O", 0.9164, 0.7239, 0.4474], ["O", 0.2149, 0.0154, 0.9], ["O", 0.6271, 0.0682, 0.1337], ["La", 0.5007, 0.3757, 0.3764], ["Y", 0.325, 0.1383, 0.0255], ["La", 0.6296, 0.2466, 0.0559], ["Y", 0.1634, 0.1546, 0.7859], ["O", 0.6779, 0.5316, 0.9875], ["O", 0.1266, 0.9673, 0.3977], ["O", 0.1422, 0.634, 0.2298], ["O", 0.6884, 0.7844, 0.9279], ["N", 0.4583, 0.041, 0.9337], ["O", 0.9751, 0.4435, 0.9903], ["O", 0.6935, 0.7547, 0.5263], ["O", 0.0143, 0.2344, 0.4104], ["O", 0.6935, 0.2433, 0.8683], ["La", 0.0538, 0.8859, 0.856], ["La", 0.7467, 0.8048, 0.7306], ["La", 0.7958, 0.3279, 0.3075], ["Y", 0.7862, 0.8642, 0.3888], ["O", 0.4382, 0.6472, 0.2132], ["O", 0.3726, 0.1415, 0.2053], ["O", 0.8848, 0.2244, 0.1661], ["O", 0.165, 0.7218, 0.469], ["N", 0.4043, 0.7809, 0.9438], ["O", 0.5398, 0.778, 0.7176], ["La", 0.7262, 0.3869, 0.6875], ["La", 0.5489, 0.6403, 0.8738], ["O", 0.8888, 0.9571, 0.9385], ["La", 0.3058, 0.4145, 0.0711], ["Y", 0.3579, 0.1374, 0.5662], ["Y", 0.0058, 0.5378, 0.1478], ["Y", 0.7811, 0.5947, 0.4297], ["O", 0.1553, 0.4496, 0.4599], ["O", 0.8438, 0.5187, 0.2585], ["O", 0.928, 0.6781, 0.0496], ["O", 0.137, 0.139, 0.1844]]}, "structure_after_r2scan": {"lattice_angstrom": [[11.747, -0.089, 0.28], [-0.089, 12.136, -0.3], [0.28, -0.3, 11.989]], "sites_fractional": [["O", 0.4342, 0.2669, 0.0022], ["La", 0.5186, 0.6295, 0.5932], ["La", 0.9864, 0.0758, 0.2709], ["La", 0.3065, 0.726, 0.1228], ["O", 0.4098, 0.02, 0.4367], ["O", 0.3319, 0.2499, 0.7327], ["O", 0.6396, 0.3709, 0.1925], ["La", 0.8362, 0.1222, 0.8119], ["O", 0.3461, 0.4228, 0.256], ["La", 0.2394, 0.6458, 0.8354], ["O", 0.7138, 0.7597, 0.2423], ["Y", 0.0269, 0.3924, 0.8135], ["La", 0.5326, 0.9013, 0.0492], ["O", 0.6704, 0.5862, 0.7268], ["O", 0.4254, 0.015, 0.6875], ["O", 0.7062, 0.0006, 0.6794], ["O", 0.4059, 0.4992, 0.4984], ["Y", 0.5425, 0.7505, 0.3247], ["O", 0.3388, 0.2768, 0.4526], ["O", 0.5673, 0.2348, 0.6227], ["O", 0.8525, 0.2249, 0.6374], ["La", 0.8146, 0.8456, 0.0835], ["O", 0.4195, 0.7567, 0.4792], ["La", 0.9773, 0.3817, 0.5464], ["O", 0.4515, 0.8844, 0.2355], ["La", 0.5494, 0.9088, 0.5757], ["La", 0.0693, 0.8016, 0.3236], ["N", 0.8869, 0.0283, 0.4388], ["O", 0.2045, 0.8769, 0.1902], ["Y", 0.3636, 0.9129, 0.83], ["O", 0.0124, 0.0355, 0.7352], ["O", 0.2172, 0.0746, 0.6163], ["Y", 0.2933, 0.0041, 0.2832], ["N", 0.7865, 0.4306, 0.4922], ["La", 0.0337, 0.0984, 0.5518], ["La", 0.667, 0.5592, 0.1555], ["Y", 0.5569, 0.0503, 0.2975], ["O", 0.1208, 0.5263, 0.7213], ["N", 0.1758, 0.7989, 0.7178], ["La", 0.2605, 0.8879, 0.5522], ["O", 0.6391, 0.2091, 0.3548], ["O", 0.9164, 0.7402, 0.7645], ["O", 0.2042, 0.5703, 0.0159], ["La", 0.5025, 0.1759, 0.8092], ["La", 0.0412, 0.6762, 0.618], ["La", 0.2757, 0.5886, 0.3871], ["La", 0.1941, 0.3052, 0.3252], ["O", 0.6004, 0.5657, 0.3587], ["O", 0.6477, 0.9607, 0.4143], ["La", 0.7286, 0.1322, 0.5204], ["O", 0.9198, 0.8951, 0.234], ["O", 0.1162, 0.3946, 0.1655], ["O", 0.1005, 0.2899, 0.6685], ["O", 0.2005, 0.2603, 0.972], ["O", 0.8819, 0.4507, 0.7395], ["La", 0.2851, 0.413, 0.6346], ["La", 0.834, 0.5897, 0.8855], ["Y", 0.0252, 0.2799, 0.0513], ["N", 0.392, 0.5538, 0.749], ["O", 0.994, 0.2252, 0.8782], ["O", 0.9158, 0.725, 0.4494], ["O", 0.2113, 0.0194, 0.895], ["O", 0.6602, 0.0209, 0.1368], ["La", 0.5028, 0.3783, 0.3637], ["Y", 0.3095, 0.1246, 0.0371], ["La", 0.6012, 0.2076, 0.0763], ["Y", 0.169, 0.1603, 0.7881], ["O", 0.6685, 0.5287, 0.9663], ["O", 0.1479, 0.9714, 0.4089], ["O", 0.1495, 0.6426, 0.2419], ["O", 0.6788, 0.7728, 0.9461], ["N", 0.457, 0.0296, 0.9417], ["O", 0.969, 0.4433, 0.9853], ["O", 0.6712, 0.7502, 0.4936], ["O", 0.0115, 0.2471, 0.4042], ["O", 0.6759, 0.2137, 0.8944], ["La", 0.0475, 0.8974, 0.8448], ["La", 0.7409, 0.8344, 0.7685], ["La", 0.8027, 0.331, 0.2948], ["Y", 0.8021, 0.8646, 0.3915], ["O", 0.481, 0.6514, 0.1751], ["O", 0.4247, 0.1131, 0.1871], ["O", 0.9002, 0.2096, 0.1686], ["O", 0.1664, 0.7333, 0.4736], ["N", 0.3758, 0.7677, 0.9435], ["O", 0.533, 0.7939, 0.7303], ["La", 0.7044, 0.3964, 0.6709], ["La", 0.5321, 0.6363, 0.8766], ["O", 0.8505, 0.9449, 0.9021], ["La", 0.3002, 0.4107, 0.0615], ["Y", 0.3818, 0.1533, 0.568], ["Y", 0.0256, 0.5543, 0.1268], ["Y", 0.7778, 0.5984, 0.4154], ["O", 0.1517, 0.4653, 0.4694], ["O", 0.8506, 0.5176, 0.2493], ["O", 0.9166, 0.6814, 0.0435], ["O", 0.1817, 0.1364, 0.2042]]}, "run_times": ["r²SCAN and HSE06 on the channel's crystal in our DFT code (8 atoms): 8 s on 16 vCPUs (Intel Xeon).", "melt, quench and vibrations of the glass with PET-MAD, 6 runs (97 atoms): 717 to 2,381 s each on 4 vCPUs (AMD EPYC, Intel Xeon).", "r²SCAN relaxation of the glass in our DFT code, 6 runs (97 atoms): 294 to 892 s each on 16 vCPUs (AMD EPYC, Intel Xeon).", "levels of the glass in our DFT code, once with HSE06 and twice with dielectric-dependent PBE0, 6 runs (97 atoms): 298 to 905 s each on 16 vCPUs (AMD EPYC, Intel Xeon).", "melt and quench of the insulator on the channel with PET-MAD, 10 runs (267 atoms): 892 to 1,541 s each on 16 vCPUs (AMD EPYC, Intel Xeon).", "r²SCAN relaxation of the stack in our DFT code, 10 runs (363 atoms): 247 to 696 s each on 16 vCPUs (AMD EPYC, Intel Xeon)."]}